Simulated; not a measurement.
{"formula": "RhSb", "space_group": "Pnma", "property": "pair of antisites", "of": {"defect": "Rh and Sb on each other's sites", "charge": 0}, "method": {"name": "r²SCAN supercell, relaxed in a fixed cell", "program": "dft", "known_error": "It wasn't checked against measurement; in our tests larger cells changed it by up to 0.52 eV, and may change it by more where the two atoms aren't neighbours or leave their sites."}, "notes": ["Two nearby atoms of unlike elements, from among Rh and Sb, were exchanged in a supercell of 48 atoms that repeats every 9.6 Å, and all atoms were relaxed in the fixed cell.", "The values leave out spin–orbit coupling."], "values": {"energy_to_exchange_two_nearby_atoms_eV": 6.05}, "structure": {"cell": {"a": 5.994, "b": 3.884, "c": 6.4}, "sites": [["Rh", "4c", 0.0051, 0.25, 0.1961], ["Sb", "4c", 0.1978, 0.25, 0.5905]], "relaxed_in": "r²SCAN", "starting_structure": "a measured one from the Crystallography Open Database"}, "ground_state": {"method": "r²SCAN", "program": "dft", "energy_above_hull_meV_per_atom": 0, "magnetic_order": "none"}, "notes_on_the_results": {"notes": ["The cheapest pair that stays exchanged is Rh–Sb (4.04 Å), whose exchange takes 6.05 eV.", "The mean distance to the atoms that were nearest to each site goes from 2.69 to 2.98 Å with Sb on Rh's site (6 Sb, which end at 2.75 to 3.17 Å) and from 2.69 to 2.88 Å with Rh on Sb's site (6 Rh, which end at 2.76 to 3.06 Å). The distances that shorten by 0.4 Å or more, to under 3.6 Å, are 1 Rh–Sb from 3.63 to 2.61 Å, 2 Rh–Sb from 3.28 to 2.73 Å, 2 Sb–Sb from 3.80 to 3.09 Å and 1 Rh–Sb from 4.04 to 3.38 Å. One Sb atom moves by 0.9 Å.", "The final run's finer k-points raised the swap's energy by 0.10 eV, which is included. A learned potential (PET-OMat) gave DFT its first guesses, and found no other low minimum by pushing the atoms around this pair, leaving aside any in which it goes back. Also relaxed: Rh–Sb (4.54 Å), 0.06 eV higher. Rh–Sb (2.78 Å), Rh–Sb (2.67 Å), Rh–Sb (2.60 Å) and Rh–Sb (2.72 Å) don't count, since on relaxing one of the two atoms goes back to its own site. But the exchange of Rh–Sb (2.78 Å) then leaves another defect, with an atom of Rh 2.6 Å from the nearest Rh site. That takes only about 2.2 eV, on the relaxation's k-points and with no further check, so the crystal may disorder more easily than its swap suggests."]}, "run_times": {"this_property": ["The learned potential PET-OMat, relaxations of a supercell with an antisite pair, 2 runs (48 atoms): 27 s (2 defect positions) and 28 s (4 defect positions) on 16 vCPUs.", "r²SCAN relaxation in a fixed cell, 7 runs (48 atoms, 18 k-points): from 36 s (4 steps) to 6.0 min (16 steps) on 16 vCPUs, summing to 22 min.", "r²SCAN single point, 14 runs (48 atoms): from 96 s (18 k-points, spin-polarised) to 6.5 min (180 k-points) on 16 vCPUs (Intel Xeon), summing to 44 min.", "r²SCAN single point, 2 runs (8 atoms): 15 s (108 k-points) and 2.2 min (1,080 k-points) on 4 vCPUs.", "Together these used 18 vCPU-hours.", "Its runs, timed or not, include those on the perfect crystal."]}}